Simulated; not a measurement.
{"formula": "Sr6Ti3MoO14", "space_group": "Pmm2", "property": "electric field gradients and quadrupole couplings", "method": {"name": "r²SCAN+U (U = 1.4 eV on Ti and 2.7 eV on Mo)", "program": "dft", "known_error": "In our tests on 74 crystals, none a known magnet or with a U, 83 quadrupole couplings lay typically 10% from the measured ones, but small ones can be far off, and in four salts with nearly degenerate d orbitals Fe's Mössbauer splittings were mostly 1.6 to 3 times too large."}, "notes": ["The gradients are for atoms at rest. Vzz is the tensor's principal value of largest size. A coupling is the size of eQVzz/h, for the isotope's tabulated quadrupole moment Q (Stone, IAEA, INDC(NDS)-0833, 2021). A site's number counts its element's sites in the structure's order.", "The gradients are those of the magnetic state, whose order, uneven filling of the orbitals or slight distortion can give a site a gradient or an asymmetry that the structure's symmetry forbids. Where it makes a site's atoms differ, the largest is given. An NQR line leaves out the hyperfine field of that order, which would split it.", "The remaining notes are on the crystal's structure and ground state.", "r²SCAN+U can choose the wrong magnetic order, or give one to a crystal that really has none.", "With a U, an order of the d orbitals can distort a crystal far more than it really does."], "caution": "Some of these results are doubtful; see the notes after them.", "structure": {"cell": {"a": 3.903, "b": 3.94, "c": 20.499}, "sites": [["Sr", "1a", 0, 0, 0], ["Sr", "1a", 0, 0, 0.1816], ["Sr", "1a", 0, 0, 0.3758], ["Sr", "1d", 0.5, 0.5, 0.5049], ["Sr", "1d", 0.5, 0.5, 0.6875], ["Sr", "1d", 0.5, 0.5, 0.8701], ["Ti", "1a", 0, 0, 0.5909], ["Ti", "1a", 0, 0, 0.7842], ["Ti", "1d", 0.5, 0.5, 0.0865], ["Mo", "1d", 0.5, 0.5, 0.284], ["O", "1a", 0, 0, 0.4958], ["O", "1a", 0, 0, 0.6877], ["O", "1a", 0, 0, 0.8795], ["O", "1b", 0, 0.5, 0.0881], ["O", "1b", 0, 0.5, 0.2834], ["O", "1b", 0, 0.5, 0.5924], ["O", "1b", 0, 0.5, 0.7829], ["O", "1c", 0.5, 0, 0.0876], ["O", "1c", 0.5, 0, 0.2834], ["O", "1c", 0.5, 0, 0.5924], ["O", "1c", 0.5, 0, 0.783], ["O", "1d", 0.5, 0.5, 0.1825], ["O", "1d", 0.5, 0.5, 0.3857], ["O", "1d", 0.5, 0.5, 0.9912]], "relaxed_in": "r²SCAN+U (U = 1.4 eV on Ti and 2.7 eV on Mo)", "starting_structure": "a guess, made by putting other elements into another crystal's structure, and relaxing or resizing it with learned potentials"}, "values": {"sites": {"Sr1": {"Vzz_1e21_V_per_m2": -4.81, "asymmetry": 0.04, "isotope": "87Sr", "quadrupole_coupling_size_MHz": 35.5, "highest_NQR_line_MHz": 5.91}, "Sr2": {"Vzz_1e21_V_per_m2": 1.83, "asymmetry": 0.47, "isotope": "87Sr", "quadrupole_coupling_size_MHz": 13.5, "highest_NQR_line_MHz": 2.2}, "Sr3": {"Vzz_1e21_V_per_m2": -4.04, "asymmetry": 0.28, "isotope": "87Sr", "quadrupole_coupling_size_MHz": 29.8, "highest_NQR_line_MHz": 4.94}, "Sr4": {"Vzz_1e21_V_per_m2": -5.39, "asymmetry": 0.03, "isotope": "87Sr", "quadrupole_coupling_size_MHz": 39.8, "highest_NQR_line_MHz": 6.63}, "Sr5": {"Vzz_1e21_V_per_m2": 1.16, "asymmetry": 0.18, "isotope": "87Sr", "quadrupole_coupling_size_MHz": 8.57, "highest_NQR_line_MHz": 1.42}, "Sr6": {"Vzz_1e21_V_per_m2": -4.73, "asymmetry": 0.01, "isotope": "87Sr", "quadrupole_coupling_size_MHz": 34.9, "highest_NQR_line_MHz": 5.82}, "Ti1": {"Vzz_1e21_V_per_m2": 1.31, "asymmetry": 0.8, "Vzz_axis": "along b (towards a neighbouring O)", "isotope": "49Ti", "quadrupole_coupling_size_MHz": 7.8, "highest_NQR_line_MHz": 1.56}, "Ti2": {"Vzz_1e21_V_per_m2": 1.35, "asymmetry": 0.86, "Vzz_axis": "along b (towards a neighbouring O)", "isotope": "49Ti", "quadrupole_coupling_size_MHz": 8.07, "highest_NQR_line_MHz": 1.59}, "Ti3": {"Vzz_1e21_V_per_m2": -1.42, "asymmetry": 0.88, "Vzz_axis": "along c (towards a neighbouring O)", "isotope": "49Ti", "quadrupole_coupling_size_MHz": 8.5, "highest_NQR_line_MHz": 1.67}, "Mo": {"Vzz_1e21_V_per_m2": -6.56, "asymmetry": 0.4, "isotope": "95Mo", "quadrupole_coupling_size_MHz": 3.49, "highest_NQR_line_MHz": 1.02}, "O1": {"Vzz_1e21_V_per_m2": -0.29, "asymmetry": 0.85, "isotope": "17O", "quadrupole_coupling_size_MHz": 0.182, "highest_NQR_line_MHz": 0.049}, "O2": {"Vzz_1e21_V_per_m2": 1.89, "asymmetry": 0.17, "isotope": "17O", "quadrupole_coupling_size_MHz": 1.17, "highest_NQR_line_MHz": 0.348}, "O3": {"Vzz_1e21_V_per_m2": -0.33, "asymmetry": 0.67, "isotope": "17O", "quadrupole_coupling_size_MHz": 0.202, "highest_NQR_line_MHz": 0.056}, "O4": {"Vzz_1e21_V_per_m2": 1.73, "asymmetry": 0.69, "isotope": "17O", "quadrupole_coupling_size_MHz": 1.07, "highest_NQR_line_MHz": 0.298}, "O5": {"Vzz_1e21_V_per_m2": null}, "O6": {"Vzz_1e21_V_per_m2": 2.31, "asymmetry": 0.34, "isotope": "17O", "quadrupole_coupling_size_MHz": 1.43, "highest_NQR_line_MHz": 0.419}, "O7": {"Vzz_1e21_V_per_m2": 2.29, "asymmetry": 0.37, "isotope": "17O", "quadrupole_coupling_size_MHz": 1.42, "highest_NQR_line_MHz": 0.415}, "O8": {"Vzz_1e21_V_per_m2": 2.15, "asymmetry": 0.54, "isotope": "17O", "quadrupole_coupling_size_MHz": 1.33, "highest_NQR_line_MHz": 0.38}, "O9": {"Vzz_1e21_V_per_m2": -3.11, "asymmetry": 0.98, "isotope": "17O", "quadrupole_coupling_size_MHz": 1.92, "highest_NQR_line_MHz": 0.51}, "O10": {"Vzz_1e21_V_per_m2": 1.92, "asymmetry": 0.57, "isotope": "17O", "quadrupole_coupling_size_MHz": 1.19, "highest_NQR_line_MHz": 0.338}, "O11": {"Vzz_1e21_V_per_m2": 1.9, "asymmetry": 0.61, "isotope": "17O", "quadrupole_coupling_size_MHz": 1.18, "highest_NQR_line_MHz": 0.332}, "O12": {"Vzz_1e21_V_per_m2": 3.13, "asymmetry": 0.3, "isotope": "17O", "quadrupole_coupling_size_MHz": 1.94, "highest_NQR_line_MHz": 0.572}, "O13": {"Vzz_1e21_V_per_m2": 2.05, "asymmetry": 0.79, "isotope": "17O", "quadrupole_coupling_size_MHz": 1.27, "highest_NQR_line_MHz": 0.347}, "O14": {"Vzz_1e21_V_per_m2": -0.29, "asymmetry": 0.06, "isotope": "17O", "quadrupole_coupling_size_MHz": 0.177, "highest_NQR_line_MHz": 0.053}}}, "ground_state": {"method": "r²SCAN+U", "program": "dft", "energy_above_hull_meV_per_atom": 7, "magnetic_order": "antiferromagnetic", "kind_of_order_is_decided_in_this_method": false}, "notes_on_the_results": {"notes": ["In 10²¹ V/m², Vzz comes out as +0.85 (asymmetry 0.03) at O5. That isn't given as a value, since it changes much with the k-points.", "At Sr1, Sr2, Sr3, Sr4, Sr5, Sr6, Mo, O1, O2, O3, O4, O6, O7, O8, O9, O10, O11, O12, O13 and O14, a coarser mesh of k-points may change the gradient by up to a quarter, or by 0.04 × 10²¹ V/m² where it is small.", "Where the asymmetry is near 1, Vzz's sign and axis say little.", "The remaining notes are on the crystal's structure and ground state.", "The crystal's structure is within 0.1 Å of space group P4mm.", "The crystal's relaxation began in space group P4mm with 24 atoms in the primitive cell, and didn't keep that symmetry.", "The magnetic order is undecided, since the states that were compared may fill their orbitals differently.", "The electrons with a U may settle in several states, and this is the lowest that a search found in this cell.", "The ground state's Fermi level lies about 1.2 eV above a gap of about 0.8 eV, with 4 electrons between them for every 48 atoms.", "The crystal comes out as a metal with its U, which suits insulators: a U favours moments, and an order of charges or orbitals that would open a gap can be missed."]}, "run_times": {"this_property": ["r²SCAN+U single point with electric field gradients, 2 runs (48 atoms, spin-polarised): 2.3 min (84 k-points) and 4.4 min (160 k-points) on 16 vCPUs (AMD EPYC)."]}}